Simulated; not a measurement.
{"formula": "Rb2PbTe3O12", "space_group": "R-3m", "property": "spin–orbit splittings at the band edges", "method": {"name": "r²SCAN with spin–orbit coupling", "program": "dft", "known_error": "In our tests on 11 semiconductors with no atom heavier than tellurium, r²SCAN's split-off energies were typically 5% under the measured ones (in Carrier and Wei, arXiv:cond-mat/0403409), while its gaps are usually too narrow, and its spin splittings have had only one test against measurement (Sakano et al., arXiv:1205.3005)."}, "notes": ["The bands, and so the gap, were made self-consistent with spin–orbit coupling, with no atom moved.", "The crystal has an inversion, which with time reversal keeps every level twofold, so no band's spins are split.", "Coordinates of k are in the reciprocal axes of the conventional cell.", "The remaining notes are on the crystal's structure and ground state.", "The gap in r²SCAN is typically 20 to 30% too narrow, by our tests."], "structure": {"cell": {"a": 7.281, "c": 17.912}, "sites": [["Rb", "6c", 0, 0, 0.3791], ["Pb", "3a", 0, 0, 0], ["Te", "9d", 0.5, 0, 0.5], ["O", "18h", 0.1313, 0.8687, 0.182], ["O", "18h", 0.1462, 0.8538, 0.9374]], "relaxed_in": "r²SCAN", "starting_structure": "a guess, made by putting other elements into another crystal's structure, and relaxing or resizing it with learned potentials"}, "values": {"r²SCAN_gap_without_the_coupling_eV": 1.35, "r²SCAN_gap_with_the_coupling_eV": 1.37, "valence_top_at": "near k = (0.26, 0.01, 1.16)", "conduction_bottom_at": "Γ", "valence_spin_splitting_meV": 0, "valence_spin_splitting_coefficient_α_eV_Å": 0, "conduction_spin_splitting_meV": 0, "conduction_spin_splitting_coefficient_α_eV_Å": 0}, "ground_state": {"method": "r²SCAN", "program": "dft", "energy_above_hull_meV_per_atom": 0, "magnetic_order": "none"}, "notes_on_the_results": {"notes": ["Without the coupling, neither edge is a threefold level that lies clear of the other bands, so no split-off energy is given."]}, "run_times": {"this_property": ["r²SCAN+SOC single point with band energies (18 atoms, 50 k-points, with a search for the band edges over many further k-points): 21 s on 16 vCPUs (Intel Xeon)."]}}